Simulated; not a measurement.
{"formula": "IrPd2Zn8", "space_group": "Immm", "property": "optical response and colour of a metal", "method": {"name": "r²SCAN", "program": "dft", "known_error": "In our tests on 21 metals, its reflectance near 633 nm missed the measured one by 4 percentage points in the median, but by 19 to 28 in copper, TiN and AuAl₂, and in an earlier test by 38 in VN."}, "notes": ["The spectrum is that of independent particles, without local fields or spin–orbit coupling. The free electrons' damping isn't calculated, but taken as 0.1 eV. The transitions between bands are smeared by 0.1 eV, and their lifetimes, which would smooth peaks and dips, are left out.", "A reflectance is a flat surface's at normal incidence, and the colour is that of its mirror reflection in daylight. They and ε are means over polarisations. The film is free-standing and has that mean ε, and the sunlight is AM1.5G. The sphere is far smaller than the wavelength, and a value for a range is a mean over photon energy.", "The lowest plasmon is taken as the first energy at which ε₁ rises through zero with an ε₂ under 2, or under 5 if that zero is sharp. The strongest peak of energy loss can lie far higher. Over 8 eV ε₁ often grazes zero, so the plasmon can be many eV wide, and another zero could have counted. Its energy hasn't been tested against measurement."], "values": {"unscreened_plasma_energy_of_free_electrons_eV": 5.55, "least_unscreened_plasma_energy_over_polarisations_eV": 4.54, "polarisation_of_plasmon_and_onset": "along a", "lowest_plasmon_eV": 13.68, "interband_onset_eV": null, "reflectance_percent": {"450 nm": 48, "550 nm": 56, "633 nm": 59, "650 nm": 59}, "permittivity_at_633_nm": {"ε1": -3.8, "ε2": 18}, "interband_ε2": {"0.5 eV": 43, "0.75 eV": 37, "1 eV": 30, "1.25 eV": 21, "1.5 eV": 17, "2 eV": 18, "3 eV": 12, "5 eV": 8.3}, "plasmonic_quality_−ε1/ε2_at_633_nm": 0.21, "colour_CIELAB": {"L*": 79, "a*": 1, "b*": 7, "C*": 7}, "sunlight_absorbed_by_an_opaque_piece_percent": 38, "daylight_through_a_10_nm_film_percent": 28, "width_of_hyperbolic_range_eV": 0.0, "absorption_of_a_small_sphere_in_water_um2_per_um3": {"400 to 700 nm": 19, "700 to 1350 nm": 5.2}, "mean_interband_ε2_from_800_to_2500_nm": 29}, "structure": {"cell": {"a": 4.111, "b": 6.65, "c": 11.494}, "sites": [["Ir", "2a", 0, 0, 0], ["Pd", "4i", 0, 0, 0.2941], ["Zn", "4h", 0, 0.1977, 0.5], ["Zn", "4j", 0.5, 0, 0.1487], ["Zn", "8l", 0, 0.2942, 0.1432]], "relaxed_in": "r²SCAN", "starting_structure": "a calculated one from the Alexandria database"}, "ground_state": {"method": "r²SCAN", "program": "dft", "energy_above_hull_meV_per_atom": 26, "magnetic_order": "none"}, "notes_on_the_results": {"notes": ["The free electrons' plasma energy is 5.55 eV (6.3 along a, 5.7 along b and 4.5 along c). The plasmon is given for light polarised along a, where the crystal conducts best. With the transitions between bands, the lowest plasmon lies at 13.68 eV, where that polarisation's ε₁ rises through zero and ε₂, with the free electrons' part, is 1.2.", "For light polarised along a, the ε₂ of the transitions between bands is already over 1 at 0.3 eV, the lowest energy that is looked at, so no onset is given. A clear window, in which it stays under 1 just above the plasmon, is looked for only where the plasmon lies under 5 eV.", "At 633 nm, by axis, ε is −7.9 + 11i along a, −4.5 + 19i along b and 1.1 + 24i along c. Depending on the polarisation, it reflects 62% along a, 58% along b and 56% along c, a contrast of 7 points by the unrounded values.", "The absorption of a small sphere of it in water has no strong, clear peak between 0.5 and 5 eV, but rises to 63 μm² per μm³ by 5 eV. The sphere's plasmon needs ε₁ near −3.5 and a small ε₂.", "From 1.21 eV to 2.02 eV, ε₁ is negative for one polarisation and positive for another, and that is the widest of several such stretches. But to count as hyperbolic it has to be larger in size than ε₂ in both, and no such range is 0.05 eV wide. Within that stretch it comes nearest at 1.56 eV, where ε is −17 + 14i along a, −2.9 + 20i along b and 8.0 + 21i along c."]}, "run_times": {"this_property": ["r²SCAN single point with independent-particle optics (11 atoms, 432 k-points, 141 bands, k·p interpolation between the k-points): 2.5 min on 4 vCPUs (AMD EPYC)."]}}